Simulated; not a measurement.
{"formula": "Ni2Si0.375Ge0.625O4", "space_group": "Fd-3m", "property": "random alloy", "of": {"alloy": "Ni2Si1-xGexO4", "x": 0.625}, "method": {"name": "r²SCAN+U (U = 2.4 eV on Ni) on a special quasirandom cell of 112 atoms, at 0 K and without the entropy of mixing; the gap is HSE06's without spin–orbit coupling, from that cell's highest filled level to its lowest empty one", "program": "The DFT code, and icet 4.0 for the arrangement", "known_error": "In our tests on 44 magnetic insulators of 3d metals, HSE06 missed the measured gap, mostly an edge of absorption, by 0.7 eV on average, and was usually too wide."}, "notes": ["The gap is that of one small arrangement, whose outermost levels may lie on a few atoms, so it can differ in a larger cell.", "In our tests two codes' mixing energies differed by up to 1.3 meV per atom, which here would be 0.04 eV in the interaction parameter.", "r²SCAN+U can choose the wrong magnetic order for an end member, or give one to a crystal that really has none.", "The distances are means over each shared site's 4 nearest atoms."], "structure": {"origin_choice": 2, "cell": {"a": 8.171}, "sites": [["Ni", "16c", 0, 0, 0], [{"Si": 0.375, "Ge": 0.625}, "8b", 0.375, 0.375, 0.375], ["O", "32e", 0.2526, 0.2526, 0.2526]], "relaxed_in": "r²SCAN+U", "starting_structure": "one between the relaxed Ni2SiO4 and Ni2GeO4, both begun in the structure of Ni2SiO4, which is a measured one from the Crystallography Open Database"}, "values": {"band_gap_eV": 4.29, "mixing_energy_meV_per_atom": 1.9, "interaction_parameter_eV_per_shared_site": 0.058, "formation_energy_eV_per_atom": -1.759, "net_spin_moment_μB_per_atom": 0.0, "mean_sizes_of_spin_moments_in_atomic_spheres_μB": {"Ni": 1.7, "O": 0.07}, "density_g_per_cm3": 5.78, "volume_Å3_per_atom": 9.74, "volume_above_vegards_law_percent": 0.0, "mean_nearest_neighbour_distances_Å": {"Si–O": 1.66, "Ge–O": 1.78}}, "ground_state": {"method": "r²SCAN+U", "program": "dft", "energy_above_hull_meV_per_atom": 2}, "notes_on_the_results": {"notes": ["The cell's spins were started in the antiferromagnetic order that was found for Ni2GeO4. No other start was tried, so a lower state may exist, and a real alloy's spins may be disordered. The mixing energy is taken from each end member's own lowest state, which for Ni2SiO4 is antiferromagnetic.", "The structure is the supercell's average, in Ni2SiO4's symmetry, and the atoms lie up to 0.08 Å from its sites. A learned potential took the relaxation's first steps, and DFT finished it.", "The formation energy is relative to Ni's fitted energy, diamond Ge, diamond Si and O₂'s fitted energy."]}, "run_times": {"this_property": ["r²SCAN+U single point, 11 runs: from 3 s (14 atoms, 4×4×4 k-mesh, light settings) to 70 s (28 atoms, 216 k-points, spin-polarised) on 4 vCPUs, summing to 2.9 min.", "r²SCAN+U relaxation (14 atoms, 4×4×4 k-mesh, spin-polarised, 5 steps): 9 s on 4 vCPUs (Intel Xeon 6975P-C).", "r²SCAN+U single point with band energies (28 atoms, 216 k-points, bands at 43 k-points, spin-polarised): 48 s on 16 vCPUs (AMD EPYC).", "r²SCAN+U single point with band energies (28 atoms, 216 k-points, bands at 6 k-points, spin-polarised): 56 s on 4 vCPUs (Intel Xeon 6975P-C).", "The learned potential PET-OMat, first guess at the structure, which DFT may not use (14 atoms): 9 s on 4 vCPUs (AMD EPYC).", "r²SCAN+U single point, 9 runs: from 5 s (14 atoms, 4×4×4 k-mesh, light settings) to 20 s (28 atoms, 32 k-points, spin-polarised, light settings) on 4 vCPUs (AMD EPYC), summing to 1.7 min.", "r²SCAN+U single point, 2 runs (spin-polarised): 21 s (28 atoms, 216 k-points) and 8.8 min (112 atoms, 60 k-points) on 16 vCPUs (AMD EPYC).", "r²SCAN+U relaxation (14 atoms, 4×4×4 k-mesh, spin-polarised, 5 steps): 12 s on 4 vCPUs (AMD EPYC).", "r²SCAN+U relaxation (112 atoms, 12 k-points, spin-polarised, 4 steps): 3.0 min on 16 vCPUs (AMD EPYC).", "r²SCAN+U single point with band energies, 4 runs (spin-polarised): from 18 s (28 atoms, 216 k-points, bands at 6 k-points) to 21 min (112 atoms, 60 k-points, bands at 48 k-points) on 16 vCPUs (AMD EPYC), summing to 32 min.", "The learned potential PET-OMat, relaxations of the shaken end members, with the choice of their supercell (112 atoms): 47 s on 4 vCPUs (AMD EPYC).", "icet and the learned potential PET-OMat, search for a special quasirandom structure, and its relaxation to start DFT from (112 atoms): 37 s on 4 vCPUs (AMD EPYC).", "HSE06 single point with band energies (112 atoms, 4 k-points, bands at 1 k-point, spin-polarised): 3.0 min on 32 vCPUs (AMD EPYC).", "Together these used 14 vCPU-hours.", "Its runs, timed or not, include those on its pure end members."]}}